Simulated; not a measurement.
{"formula": "Ag7ZnGa2Sn2", "space_group": "Cmmm", "property": "optical response and colour of a metal", "method": {"name": "r²SCAN", "program": "dft", "known_error": "In our tests on 21 metals, its reflectance near 633 nm missed the measured one by 4 percentage points in the median, but by 19 to 28 in copper, TiN and AuAl₂, and in an earlier test by 38 in VN."}, "notes": ["The spectrum is that of independent particles, without local fields or spin–orbit coupling. The free electrons' damping isn't calculated, but taken as 0.1 eV. The transitions between bands are smeared by 0.1 eV, and their lifetimes, which would smooth peaks and dips, are left out.", "A reflectance is a flat surface's at normal incidence, and the colour is that of its mirror reflection in daylight. They and ε are means over polarisations. The film is free-standing and has that mean ε, and the sunlight is AM1.5G. The sphere is far smaller than the wavelength, and a value for a range is a mean over photon energy.", "r²SCAN puts the filled d bands of Ag too high, so any transitions from them begin too low, in a true metal by some tenths of an eV.", "The lowest plasmon is taken as the first energy at which ε₁ rises through zero with an ε₂ under 2, or under 5 if that zero is sharp. The strongest peak of energy loss can lie far higher. Over 8 eV ε₁ often grazes zero, so the plasmon can be many eV wide, and another zero could have counted. Its energy hasn't been tested against measurement.", "The remaining notes are on the crystal's structure and ground state.", "r²SCAN puts grey tin, the reference for Sn, about 0.1 eV per atom too far below white tin, the metal (against the real difference in Mehl et al., arXiv:2010.07168). So a metal's formation energy can be about 0.1 eV too high for each Sn atom, as our fit to measured intermetallics also finds, with a wide scatter. That changes its energy above the hull only where elemental Sn is a competing phase."], "structure": {"cell": {"a": 5.846, "b": 5.872, "c": 13.072}, "sites": [["Ag", "2a", 0, 0, 0], ["Ag", "4h", 0.2396, 0, 0.5], ["Ag", "8m", 0.25, 0.25, 0.1504], ["Zn", "2b", 0.5, 0, 0], ["Ga", "4k", 0, 0, 0.3147], ["Sn", "4l", 0, 0.5, 0.3161]], "relaxed_in": "r²SCAN", "starting_structure": "a calculated one from the Alexandria database"}, "values": {"unscreened_plasma_energy_of_free_electrons_eV": 7.31, "least_unscreened_plasma_energy_over_polarisations_eV": 6.73, "polarisation_of_plasmon_and_onset": "along a", "lowest_plasmon_eV": 10.57, "interband_onset_eV": null, "reflectance_percent": {"450 nm": 74, "550 nm": 74, "633 nm": 76, "650 nm": 76}, "permittivity_at_633_nm": {"ε1": -21, "ε2": 18}, "interband_ε2": {"0.5 eV": 73, "0.75 eV": 61, "1 eV": 35, "1.25 eV": 35, "1.5 eV": 22, "2 eV": 16, "3 eV": 7.3, "5 eV": 4.0}, "plasmonic_quality_−ε1/ε2_at_633_nm": 1.1, "colour_CIELAB": {"L*": 89, "a*": 0, "b*": 0, "C*": 1}, "sunlight_absorbed_by_an_opaque_piece_percent": 20, "daylight_through_a_10_nm_film_percent": 23, "width_of_hyperbolic_range_eV": 0.0, "absorption_of_a_small_sphere_in_water_um2_per_um3": {"400 to 700 nm": 12, "700 to 1350 nm": 2.4}, "mean_interband_ε2_from_800_to_2500_nm": 43}, "ground_state": {"method": "r²SCAN", "program": "dft", "energy_above_hull_meV_per_atom": 101, "magnetic_order": "none"}, "notes_on_the_results": {"notes": ["The free electrons' plasma energy is 7.31 eV (8.2 along a, 6.9 along b and 6.7 along c). The plasmon is given for light polarised along a, where the crystal conducts best. With the transitions between bands, the lowest plasmon lies at 10.57 eV, where that polarisation's ε₁ rises through zero and ε₂, with the free electrons' part, is 1.2.", "For light polarised along a, the ε₂ of the transitions between bands is already over 1 at 0.3 eV, the lowest energy that is looked at, so no onset is given. A clear window, in which it stays under 1 just above the plasmon, is looked for only where the plasmon lies under 5 eV.", "At 633 nm, by axis, ε is −26 + 15i along a, −27 + 26i along b and −9.8 + 14i along c. Depending on the polarisation, it reflects 83% along a, 79% along b and 65% along c, a contrast of 18 points.", "The absorption of a small sphere of it in water has no strong, clear peak between 0.5 and 5 eV, but rises to 122 μm² per μm³ by 5 eV. The sphere's plasmon needs ε₁ near −3.5 and a small ε₂.", "The remaining notes are on the crystal's structure and ground state.", "The crystal's relaxation began in space group C2/m with 12 atoms in the primitive cell, and ended within 0.03 Å of the higher symmetry of space group Cmmm."]}, "run_times": {"this_property": ["r²SCAN single point with independent-particle optics (12 atoms, 256 k-points, 128-point k-mesh for the optics, 168 bands, k·p interpolation between the k-points): 80 s on 16 vCPUs (Intel Xeon)."]}}